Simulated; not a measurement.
{"formula": "Cu2FeGeSe4", "space_group": "I-42m", "property": "piezoelectric response", "method": {"name": "r²SCAN, from the Berry phases and stresses of strained cells, the Born charges and the vibrations at Γ, at 0 K, with those charges from Berry phases, and with the electronic permittivity in PBEsol+U (U = 3.5 eV on Fe), in its magnetic order and averaged over that order's domains", "program": "dft", "known_error": "In our tests of r²SCAN on three crystals like wurtzite, d₃₃ was 2 to 20% from the measured one, and a soft crystal's coefficients, or those whose electrons' and atoms' parts largely cancel, can be much further off; none of those tests was on a magnet."}, "notes": ["The coefficients are the independent ones of one structural domain, in Voigt's notation, with x along a and y in the plane of a and b. e is for a held strain, and d for a free crystal.", "The remaining notes are on the crystal's structure and ground state.", "r²SCAN can choose the wrong magnetic order, or give one to a crystal that really has none."], "caution": "Some of these results are doubtful; see the notes after them.", "values": {"largest_longitudinal_e_C_per_m2": 0.1, "largest_longitudinal_d_pC_per_N": 1.4, "largest_shear_d_pC_per_N": 3.5, "size_of_hydrostatic_d_pC_per_N": 0.0, "largest_longitudinal_g_mV_m_per_N": 9.9, "largest_thickness_coupling_k2_percent": 0.1, "largest_shear_thickness_coupling_k2_percent": 0.3, "largest_clamped_film_e31f_C_per_m2": 0.13, "largest_harvesting_figure_GPa": 0.1, "e_C_per_m2": {"e14": -0.13, "e36": -0.01}, "d_pC_per_N": {"d14": -3.5, "d36": -0.2}, "elastic_constants_GPa": {"C11": 91.5, "C12": 60.9, "C13": 55.1, "C33": 89.6, "C44": 37.1, "C66": 41.9}}, "structure": {"cell": {"a": 5.611, "c": 11.005}, "sites": [["Cu", "4d", 0, 0.5, 0.25], ["Fe", "2a", 0, 0, 0], ["Ge", "2b", 0, 0, 0.5], ["Se", "8i", 0.2519, 0.2519, 0.128]], "relaxed_in": "r²SCAN", "starting_structure": "a calculated one from the Materials Project"}, "ground_state": {"method": "r²SCAN", "program": "dft", "energy_above_hull_meV_per_atom": 12, "magnetic_order": "antiferromagnetic"}, "notes_on_the_results": {"notes": ["Perturbation theory here doesn't take r²SCAN with spin, so the electronic permittivity, on which k² and g rest in part, is PBEsol+U's. HSE06 gave no electronic permittivity. The response to a field didn't converge with the k-points of our usual mesh, and no finer one was run. So PBEsol stood in for HSE06, with a U of 3.5 eV on Fe. In our tests PBEsol+U's value was 8 to 34% above HSE06's in seven magnets, and 81% in one with a narrow gap, so it doesn't compare well with another crystal's in HSE06.", "The longitudinal e is largest in size along (x, y, z) = (0.58, 0.58, 0.58), at −0.10 C/m². Of that, −0.67 comes from the electrons with the atoms held, and +0.57 from the atoms' shifts.", "A plate's most nearly longitudinal thickness vibration has a coupling k² of up to 0.1%, with the plate's normal along (x, y, z) = (0.58, 0.58, 0.58). Along it, the static permittivity with the cell held is 15.6, and the stiffness against stretching is 120 GPa. A shear thickness vibration's k² is up to 0.3%, with the normal along the lattice's [110]. Its motion is along (x, y, z) = (0.00, 0.00, 1.00), with an e of 0.13 C/m² in size and a stiffness at zero field of 37.1 GPa. The static permittivity along that normal is 15.6.", "In a film that its substrate holds in the plane, the transverse coefficient e₃₁,f, which is the charge on its faces for a stretch in the plane, is up to 0.13 C/m² in size, with the film's normal along a. With that normal, e₃₁,f is −0.13 C/m² for a stretch along (x, y, z) = (0.00, 0.71, 0.71), against +0.13 for one across that. Of the −0.13, −0.64 comes from the electrons with the atoms held, and +0.51 from the atoms' shifts. The harvesting figure e₃₁,f²/ε is up to 0.1 GPa, with the normal along a, where the film's relative permittivity is 15.6.", "In size, the largest longitudinal d is 1.4 pC/N, along (x, y, z) = (0.58, 0.58, 0.58). The largest voltage coefficient g of a plate with electrodes on its faces, which is d over the free crystal's permittivity, both along its normal, is 9.9 mV m/N, along (x, y, z) = (0.58, 0.58, 0.58). The largest shear coefficient of any cut is 3.5 pC/N in size, with the field along a, and the shear in the plane normal to the field. The crystal isn't polar, so an equal pressure on all sides gives no polarisation.", "The electrons' and the atoms' parts largely cancel, so e and the figures that follow from it are rough.", "For comparison, the crystal was relaxed again and calculated wholly in PBEsol, with a U of 3.5 eV on Fe. Its volume there is 1.1% smaller. That gives a largest longitudinal e of 0.13 C/m² and d of 1.9 pC/N. That relaxation, and any run in PBEsol with phonons or Berry phases, count in this record's times, but not in its values.", "The remaining notes are on the crystal's structure and ground state.", "Without a U, the gap in r²SCAN of a compound with moments on an open d shell can be several times too narrow."]}, "run_times": {"this_property": ["r²SCAN finite-difference Γ-point phonons with their ground state (16 atoms, 120 k-points, spin-polarised): 59 min on 16 vCPUs (AMD EPYC).", "r²SCAN single point with Berry-phase polarisation, 25 runs (16 atoms, 7×7×7 k-mesh, spin-polarised): 6.8 to 16 min each on 16 vCPUs (AMD EPYC), summing to 5.8 h.", "r²SCAN single point with Berry-phase polarisation, 9 runs (16 atoms, 8×8×8 k-mesh, spin-polarised): 8.5 to 18 min each on 32 vCPUs (AMD EPYC), summing to 1.7 h.", "HSE06 single point (16 atoms, 30 k-points, spin-polarised): 2.0 min on 16 vCPUs (AMD EPYC).", "HSE06 DFPT permittivity and Born charges with their ground state (16 atoms, 30 k-points, spin-polarised): 96 min on 32 vCPUs (AMD EPYC).", "PBEsol+U single point, 6 runs (16 atoms, spin-polarised): from 15 s (24 k-points, light settings) to 24 s (25 k-points, light settings) on 4 vCPUs (AMD EPYC), summing to 1.9 min.", "PBEsol+U single point, 3 runs (16 atoms, spin-polarised): from 21 s (120 k-points) to 26 s (160 k-points) on 16 vCPUs (AMD EPYC), summing to 72 s.", "PBEsol+U search for the lowest filling of the orbitals, 3 runs (16 atoms, spin-polarised, light settings): from 15 s (15 k-points) to 27 s (12 k-points) on 4 vCPUs (AMD EPYC), summing to 64 s.", "PBEsol+U single point with band energies, 6 runs (16 atoms, 120 k-points, spin-polarised): from 17 s (bands at 5 k-points) to 78 s (bands at 140 k-points) on 16 vCPUs (AMD EPYC), summing to 4.1 min.", "PBEsol+U DFPT permittivity and Born charges with their ground state, 3 runs (16 atoms, spin-polarised): from 24 min (120 k-points) to 4.3 h (480 k-points) on 32 vCPUs, summing to 8.3 h.", "PBEsol+U relaxation (16 atoms, 64 k-points, spin-polarised, 5 steps): 26 s on 16 vCPUs (AMD EPYC).", "PBEsol+U DFPT Γ-point phonons, permittivity and Born charges with their ground state (16 atoms, 120 k-points, spin-polarised): 90 min on 32 vCPUs (Intel Xeon).", "PBEsol+U single point with Berry-phase polarisation, 9 runs (16 atoms, 8×8×8 k-mesh, spin-polarised): 7.6 to 14 min each on 32 vCPUs (AMD EPYC), summing to 94 min.", "Together these used 582 vCPU-hours."]}}